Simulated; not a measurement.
{"formula": "AlN", "space_group": "P6_3mc", "property": "a dopant's or impurity's charge states, levels and formation energy", "of": {"defect": "Ti on Al's site"}, "series": ["Guests on Al's site in AlN (P6_3mc)", "Ti on Al's site in different crystals"], "results": {"r²SCAN": {"method": {"name": "r²SCAN supercell at one k-point, searched from several starting structures in PBEsol, corrected for its size, and set against HSE06's band edges, with the energies of the states that are stable or nearly so from a larger supercell of 156 atoms", "program": "VASP 6.6.1 for the supercells and the alignment of the band edges, and our DFT code for the host's permittivities, gap in HSE06 and competing phases, with our own scripts for the search, the relaxations and the size correction", "known_error": "As it's run here, against 45 measured levels of 3d metals on a site (19 in Si or Ge), this method was 0.21 eV off on average, or 17% of the gap (101% at worst), and mostly too high, where guessing mid-gap is 24% off. Any that it didn't find in the gap (8) count as at its edge. That missed our pass mark, since it often mistook the change from one guest to another. As it's run here, 30 levels of 3d metals were 0.19 eV from measured ones on average, or 22% of their mean depth, and mostly too high. Any that it didn't find in the gap (1) count as at its edge. The tests of the method as it's run here weren't blind: the calculation, and our rules for which values count, were refined after results on those cases had been seen, though nothing was fitted to them. With earlier builds and no larger supercell, a blind test passed our mark on 28 levels of Ti to Cu, nearly all in tetrahedral semiconductors, whose depths were 0.18 eV from measured ones on average (21% of the mean depth), though both in gaps of over 3.5 eV were 0.8 eV too high. Formation energies were checked only for 8 interstitial 3d metals in Si, and were 0.43 eV (16%) from measured ones on average, and mostly too low.", "formation_energies": "They are VASP's, all lowered by 0.13 eV, which is our DFT code's difference from it on single points at a charge of +1, each with its own elements. That is because VASP's PAW files here are lighter."}, "values": {"host_band_gap_in_HSE06_eV": 5.6, "stable_charges": [1, 0, -1], "transition_levels": [{"charges": "+1/0", "above_valence_band_eV": 3.88, "below_conduction_band_eV": 1.72}, {"charges": "0/-1", "above_valence_band_eV": 5.0, "below_conduction_band_eV": 0.6}], "formation_energy_with_fermi_level_at_valence_band_top_eV": {"+1": -1.73, "0": 2.15, "-1": 7.15, "-2": 13.32}, "formation_energy_with_fermi_level_in_mid_gap_eV": 1.07, "growth_for_these_energies": {"favours_the_defect": "most", "chemical_potentials_from_elements_at_0_K_eV": {"Ti": -1.06, "Al": -0.42}, "in_equilibrium_with": ["solid TiN from the Materials Project"]}, "unpaired_electrons": {"+1": 0, "0": 1, "-1": 2}, "capture_of_a_carrier": {"charge_before": 0, "captures": "hole", "zero_phonon_line_eV": 3.88, "relaxation_energy_eV": 0.8, "mean_phonon_energy_meV": 84, "huang_rhys_factor": 9.5, "classical_barrier_to_nonradiative_capture_eV": 2.96, "emission_peak_if_radiative_eV": 3.08, "emission_width_at_300_K_eV": 0.64}}, "bader_charges": {"method": "Bader's partition of r²SCAN's density in our DFT code, on VASP's structures and spins, in units of e. They are usually much smaller than formal charges.", "by_the_cell's_charge": {"+1": {"guest": 2.06, "atom_that_it_replaces": 2.5, "nearest_neighbours": [{"element": "N", "count": 4, "mean_charge": -2.21, "in_the_perfect_crystal": -2.5}]}, "0": {"guest": 1.79, "atom_that_it_replaces": 2.5, "nearest_neighbours": [{"element": "N", "count": 4, "mean_charge": -2.32, "in_the_perfect_crystal": -2.5}]}, "−1": {"guest": 1.45, "atom_that_it_replaces": 2.5, "nearest_neighbours": [{"element": "N", "count": 4, "mean_charge": -2.41, "in_the_perfect_crystal": -2.5}]}}}, "second_code": {"method": "Our DFT code repeated the stable states in r²SCAN as single points on VASP's structures and spins, with its own PAW files and its own energies of the elements. It then searched each for a lower electronic state, with the spin free and the atoms held. The structures, the band edges, any change in a larger supercell and any hydrogen-like estimate are taken from the first calculation, so those aren't checked.", "levels_above_valence_band": {"(+1/0)": {"VASP_eV": 3.88, "dft_eV": 3.87, "difference_as_percent_of_the_gap": -0.1}, "(0/−1)": {"VASP_eV": 5.0, "dft_eV": 5.0, "difference_as_percent_of_the_gap": 0.1}}, "formation_energy_from_the_elements_in_mid_gap": {"VASP_eV": 0.56, "dft_eV": 0.43, "difference_as_percent": -23.2}, "search_by_charge": {"+1": "It found no state more than 0.05 eV lower.", "0": "It found no state more than 0.05 eV lower.", "−1": "It found no state more than 0.05 eV lower."}}, "g0w0": {"method": "Our DFT code ran G₀W₀ from r²SCAN, without spin–orbit coupling, on the host's own cell, with a k-mesh of 5×5×3, and on the defect's closed shells, with the supercell's 64 sites and one k-point. A closed shell's quasiparticle gives the level with the atoms held, and our own code corrects that for the cell's size, taking its charge as a point. VASP's energy of the relaxation that follows is added where an electron leaves, and subtracted where one arrives. A level that takes several electrons at once is the mean of its steps. These levels weren't converged in the cell's size or checked against measurements, and a d or f level can depend strongly on the functional from which G₀W₀ starts.", "host's_gap_eV": 6.4, "levels": {"(+1/0)": {"r²SCAN's_level_as_percent_of_HSE06's_gap": 69, "G₀W₀'s_level_above_its_valence_band_eV": 4.05, "as_percent_of_its_gap": 63, "steps": [{"from_charge": 1, "to_charge": 0, "G₀W₀'s_level_with_the_atoms_held_eV": 4.78, "r²SCAN's_relaxation_energy_eV": 0.74, "change_in_a_larger_supercell_eV": 0.02}]}}}}, "HSE06": {"method": {"name": "HSE06 supercell at one k-point, with the atoms relaxed from where r²SCAN left them after a search in PBEsol, and corrected for its size, with r²SCAN's changes of energy in a larger supercell of 156 atoms", "program": "Our DFT code, after the semilocal runs in VASP 6.6.1, with our own scripts for the search, the relaxations and the size correction", "known_error": "As it's run here, against 45 measured levels of 3d metals on a site (19 in Si or Ge), this method was 0.18 eV off on average, or 16% of the gap (101% at worst), where guessing mid-gap is 24% off. Any that it didn't find in the gap (7) count as at its edge. That missed our pass mark, since it often mistook the change from one guest to another. As it's run here, 30 levels of 3d metals were 0.18 eV from measured ones on average, or 21% of their mean depth. Any that it didn't find in the gap (5) count as at its edge. The tests of the method as it's run here weren't blind: the calculation, and our rules for which values count, were refined after results on those cases had been seen, though nothing was fitted to them."}, "values": {"host_band_gap_eV": 5.6, "stable_charges": [1, 0, -1], "transition_levels": [{"charges": "+1/0", "above_valence_band_eV": 3.55, "below_conduction_band_eV": 2.05}, {"charges": "0/-1", "above_valence_band_eV": 4.91, "below_conduction_band_eV": 0.68}], "capture_of_a_carrier": {"charge_before": 0, "captures": "hole", "zero_phonon_line_eV": 3.55, "relaxation_energy_eV": 0.82, "mean_phonon_energy_meV": 87, "huang_rhys_factor": 9.4, "classical_barrier_to_nonradiative_capture_eV": 2.25, "emission_peak_if_radiative_eV": 2.72, "emission_width_at_300_K_eV": 0.65}}}, "DD-RSH-CAM": {"method": {"name": "DD-RSH-CAM supercell at one k-point, with the atoms relaxed from where r²SCAN left them after a search in PBEsol, and corrected for its size, with r²SCAN's changes of energy in a larger supercell of 156 atoms", "program": "Our DFT code, after the semilocal runs in VASP 6.6.1, with our own scripts for the search, the relaxations and the size correction", "known_error": "As it's run here, against 42 measured levels of 3d metals on a site (19 in Si or Ge), this method was 0.23 eV off on average, or 19% of the gap (89% at worst), where guessing mid-gap is 24% off. Any that it didn't find in the gap (7) count as at its edge. That missed our pass mark, since it often mistook the change from one guest to another. It gave no value for 3 more. As it's run here, 27 levels of 3d metals were 0.44 eV from measured ones on average, or 51% of their mean depth. We count that as a miss. Any that it didn't find in the gap (7) count as at its edge. It gave no value for 3 more, which may be the harder ones. The tests of the method as it's run here weren't blind: the calculation, and our rules for which values count, were refined after results on those cases had been seen, though nothing was fitted to them."}, "values": {"host_band_gap_eV": 6.4, "stable_charges": [1, 0, -1], "transition_levels": [{"charges": "+1/0", "above_valence_band_eV": 3.91, "below_conduction_band_eV": 2.49}, {"charges": "0/-1", "above_valence_band_eV": 5.48, "below_conduction_band_eV": 0.92}], "capture_of_a_carrier": {"charge_before": 0, "captures": "hole", "zero_phonon_line_eV": 3.91, "relaxation_energy_eV": 0.9, "mean_phonon_energy_meV": 88, "huang_rhys_factor": 10.2, "classical_barrier_to_nonradiative_capture_eV": 2.53, "emission_peak_if_radiative_eV": 3.01, "emission_width_at_300_K_eV": 0.68}}}}, "agreement": "The functionals r²SCAN, HSE06 and DD-RSH-CAM agree that this defect can turn positive (a donor level) or negative (an acceptor level), and that it is stable at a charge of +1, 0 and −1. A level counts here however deep it is, and needn't dope the crystal. Of the levels that can be compared, (+1/0) differs most: r²SCAN, HSE06 and DD-RSH-CAM put it 69%, 63% and 61% of the way up their gaps, and differ by 8% of the gap. These results aren't independent: the hybrids start from r²SCAN's structures and spins, or from each other's, and try no other charge, and r²SCAN takes HSE06's band edges.", "formation_energy_from_the_elements_in_mid_gap": {"about": "The guest comes from its element at 0 K, and any atom that it replaces returns to its own, so no compound limits their chemical potentials. The Fermi level is in the middle of HSE06's gap, and each method has its own lowest charge there. The elements have r²SCAN's structures and magnetic orders in each method, but for weak moments and moves worth under 0.05 eV, and any change that r²SCAN found in a larger supercell is added in each. Unless it's noted otherwise, the r²SCAN and rev-vdW-DF2 values are VASP's, shifted by our DFT code's difference from it on single points in r²SCAN. The HSE06 value comes from the same code and supercells as its levels, with no dispersion forces. The rev-vdW-DF2 value comes from single points in VASP on r²SCAN's structures and spins, at each charge within 0.5 eV of the lowest in r²SCAN. HSE06's and rev-vdW-DF2's formation energies haven't been checked against measurements. HSE06's value rests on elemental Ti, and a hybrid is poorly suited to a metal with partly filled d bands.", "r²SCAN": {"program": "VASP, shifted towards our DFT code", "charge": 1, "energy_eV": 0.43}, "HSE06": {"program": "our DFT code", "charge": 1, "energy_eV": 0.36, "by_charge_with_fermi_level_at_valence_band_top_eV": {"+1": -2.43, "0": 1.11, "−1": 6.03}}, "rev-vdW-DF2": {"program": "VASP, shifted towards our DFT code", "charge": 1, "energy_eV": 0.57}, "agreement": {"on_the_sign": "they agree", "spread_eV": 0.21, "spread_as_percent_of_the_mean_size": 46}}, "explaining_quantities": {"about": "These are for the first supercell, and the charges that came out stable, except those whose energy is only an estimate. Each functional relaxes from the last one's structure, and stops once it's predicted to gain under 8 meV more (16 in r²SCAN, after its first step), so distances may be a few hundredths of an Å off its own minimum, or still the last one's. One k-point can split bonds that should be equal, by as much as 6% for a soft centre in a narrow gap, and so a splitting of that size doesn't show a real distortion. A guest's move off its site may be false too. Orbitals are Kohn–Sham ones at the supercell's one k-point, which misses the band edges, and count from that functional's own valence-band top with no correction for the cell's charge, so they aren't transition levels. The nearest atoms needn't all be bonded.", "host_band_edges_on_r²SCAN's_structure_with_the_mean_potentials_aligned": {"r²SCAN": {"valence_band_top_eV": 0.0, "conduction_band_bottom_eV": 4.91}, "HSE06": {"valence_band_top_eV": -0.65, "conduction_band_bottom_eV": 4.95}}, "host_static_permittivity_in_r²SCAN_principal_values": [7.8, 7.8, 9.2], "r²SCAN": {"moments_and_shares": "within VASP's atomic spheres", "nearest_atoms_of_the_replaced_atom_Å": {"N": [1.89, 1.89, 1.89, 1.9]}, "by_charge": {"+1": {"nearest_atoms_Å": {"N": [1.92, 1.92, 1.93, 1.94]}, "guest_off_its_site_Å": 0.04, "largest_move_of_a_host_atom_Å": 0.05, "the_cell's_moment_μB": 0, "highest_filled_orbital": {"eV": -0.24, "percent_on_the_guest": 1}, "lowest_empty_orbital": {"eV": 3.54, "percent_on_the_guest": 88}}, "0": {"nearest_atoms_Å": {"N": [1.96, 2.0, 2.02, 2.07]}, "guest_off_its_site_Å": 0.12, "largest_move_of_a_host_atom_Å": 0.14, "the_cell's_moment_μB": 1, "moment_on_the_guest_μB": 0.84, "highest_filled_orbital": {"eV": 3.43, "percent_on_the_guest": 88}, "lowest_empty_orbital": {"eV": 4.13, "percent_on_the_guest": 89}}, "-1": {"nearest_atoms_Å": {"N": [2.07, 2.07, 2.07, 2.24]}, "guest_off_its_site_Å": 0.26, "largest_move_of_a_host_atom_Å": 0.25, "the_cell's_moment_μB": 2, "moment_on_the_guest_μB": 1.48, "highest_filled_orbital": {"eV": 4.12, "percent_on_the_guest": 88}, "lowest_empty_orbital": {"eV": 5.38, "percent_on_the_guest": 75}}}}, "HSE06": {"moments_and_shares": "Hirshfeld's and Voronoi's, in our DFT code", "nearest_atoms_of_the_replaced_atom_Å": {"N": [1.89, 1.89, 1.89, 1.9]}, "by_charge": {"+1": {"nearest_atoms_Å": {"N": [1.91, 1.91, 1.91, 1.92]}, "guest_off_its_site_Å": 0.04, "largest_move_of_a_host_atom_Å": 0.04, "the_cell's_moment_μB": 0, "highest_filled_orbital": {"eV": -0.25, "percent_on_the_guest": 0}, "lowest_empty_orbital": {"eV": 4.74, "percent_on_the_guest": 68}}, "0": {"nearest_atoms_Å": {"N": [1.95, 1.98, 2.0, 2.06]}, "guest_off_its_site_Å": 0.11, "largest_move_of_a_host_atom_Å": 0.12, "the_cell's_moment_μB": 1, "moment_on_the_guest_μB": 0.82, "highest_filled_orbital": {"eV": 2.9, "percent_on_the_guest": 73}, "lowest_empty_orbital": {"eV": 5.47, "percent_on_the_guest": 65}}, "-1": {"nearest_atoms_Å": {"N": [2.06, 2.06, 2.06, 2.22]}, "guest_off_its_site_Å": 0.24, "largest_move_of_a_host_atom_Å": 0.24, "the_cell's_moment_μB": 2, "moment_on_the_guest_μB": 1.5, "highest_filled_orbital": {"eV": 4.0, "percent_on_the_guest": 71}, "lowest_empty_orbital": {"eV": 6.4, "percent_on_the_guest": 22}}}}, "DD-RSH-CAM": {"moments_and_shares": "Hirshfeld's and Voronoi's, in our DFT code", "nearest_atoms_of_the_replaced_atom_Å": {"N": [1.89, 1.89, 1.89, 1.9]}, "by_charge": {"+1": {"nearest_atoms_Å": {"N": [1.9, 1.9, 1.9, 1.92]}, "guest_off_its_site_Å": 0.03, "largest_move_of_a_host_atom_Å": 0.04, "the_cell's_moment_μB": 0, "highest_filled_orbital": {"eV": -0.26, "percent_on_the_guest": 0}, "lowest_empty_orbital": {"eV": 6.08, "percent_on_the_guest": 64}}, "0": {"nearest_atoms_Å": {"N": [1.96, 1.98, 2.0, 2.06]}, "guest_off_its_site_Å": 0.1, "largest_move_of_a_host_atom_Å": 0.13, "the_cell's_moment_μB": 1, "moment_on_the_guest_μB": 0.85, "highest_filled_orbital": {"eV": 2.19, "percent_on_the_guest": 71}, "lowest_empty_orbital": {"eV": 6.82, "percent_on_the_guest": 58}}, "-1": {"nearest_atoms_Å": {"N": [2.09, 2.09, 2.09, 2.19]}, "guest_off_its_site_Å": 0.14, "largest_move_of_a_host_atom_Å": 0.25, "the_cell's_moment_μB": 2, "moment_on_the_guest_μB": 1.59, "highest_filled_orbital": {"eV": 3.62, "percent_on_the_guest": 75}, "lowest_empty_orbital": {"eV": 7.37, "percent_on_the_guest": 3}}}}}, "structure": {"host": {"relaxed_in": "r²SCAN", "relaxed_by": "our DFT code", "cell": {"a": 3.107, "c": 4.979}, "sites": [["Al", "2b", "1/3", "2/3", 0], ["N", "2b", "1/3", "2/3", 0.3816]], "starting_structure": "a measured one from the Crystallography Open Database"}, "defect_in_r²SCAN": {"supercell_vectors_Å": [[7.768, 2.691, -4.979], [-1.554, 8.072, -4.979], [7.768, 2.691, 4.979]], "the_16_nearest_atoms_from_the_guest_by_charge_Å": {"+1": [["N", -1.59, -0.92, -0.57], ["N", 0.0, 1.84, -0.57], ["N", 1.6, -0.92, -0.57], ["N", 0.0, 0.0, 1.94], ["N", 0.0, 0.0, -3.02], ["Al", -1.57, -0.91, -2.49], ["Al", 1.57, -0.91, -2.49], ["Al", 0.0, 1.81, -2.49], ["Al", -1.58, -0.91, 2.54], ["Al", 0.0, 1.83, 2.54], ["Al", 1.58, -0.91, 2.54], ["Al", -1.56, -2.73, 0.04], ["Al", 1.58, 2.72, 0.04], ["Al", -1.58, 2.72, 0.04], ["Al", 1.56, -2.73, 0.04], ["Al", -3.15, 0.01, 0.04]], "0": [["N", -1.63, -0.97, -0.5], ["N", 0.06, 1.93, -0.52], ["N", 1.71, -0.94, -0.52], ["N", 0.02, 0.0, 2.07], ["N", 0.04, 0.01, -2.92], ["Al", -1.55, -0.91, -2.4], ["Al", 0.04, 1.84, -2.4], ["Al", 1.63, -0.91, -2.4], ["Al", -3.11, 0.0, 0.12], ["Al", -1.52, 2.73, 0.11], ["Al", -1.53, -2.73, 0.12], ["Al", 1.62, -2.7, 0.11], ["Al", -1.52, -0.89, 2.62], ["Al", 0.03, 1.8, 2.61], ["Al", 1.62, 2.73, 0.12], ["Al", 1.59, -0.89, 2.6]], "-1": [["N", -1.76, -1.01, -0.38], ["N", -0.01, 2.03, -0.38], ["N", 1.76, -1.02, -0.39], ["N", 0.0, 0.0, 2.24], ["N", 0.0, 0.0, -2.76], ["Al", -1.6, -0.91, -2.23], ["Al", -0.01, 1.84, -2.23], ["Al", 1.59, -0.92, -2.23], ["Al", -1.58, -2.71, 0.27], ["Al", 1.56, 2.73, 0.27], ["Al", 1.59, -2.72, 0.27], ["Al", 3.15, -0.01, 0.27], ["Al", -1.57, 2.74, 0.27], ["Al", -3.15, -0.01, 0.27], ["Al", -1.54, -0.88, 2.74], ["Al", 1.54, -0.89, 2.74]]}}}, "notes": {"on all the methods": ["Charges from +1 to −3 were calculated, in a supercell of 64 atoms whose images lie 9.6 Å apart. There, at one mean-value k-point, away from Γ, VASP relaxed 36 defect structures with PBEsol, and then, with r²SCAN, the best at each charge that the defect held. A relaxation stops, often at its first step in the second functional, once it is predicted to gain under 4 meV more in the first or 8 meV in the second (16 after its first step), and that gain is counted. One that runs out of steps may have up to 50 meV left. The size correction (after Kumagai and Oba) uses a static permittivity of 7.8 to 9.2 by axis. Of the structures in PBEsol, 12 began from random distortions, at charges of +1, 0 and −1. Where PBEsol left other forms near the best there, the lowest few were relaxed in r²SCAN too. That stage found no clearly lower state that is counted.", "Only the nearest neighbours are listed, so longer bonds may be left out.", "Every value leaves out spin–orbit coupling, which in r²SCAN hardly changes the host's gap.", "The host was relaxed with its symmetry kept. On a coarser k-mesh that both codes took, VASP's gap with the supercell's PAW files differs from our DFT code's in HSE06 by −0.013 eV (−0.2%), and in DD-RSH-CAM by −0.056 eV (−0.9%). The conduction-band bottom is set by our DFT code's gap, so depths below it from VASP's cells would change by as much against VASP's own.", "DD-RSH-CAM's share of exact exchange comes from the electronic permittivity in r²SCAN, and wasn't made self-consistent. Fitted to the screening in the random-phase approximation on r²SCAN's bands, its inverse range is 1.43 Å⁻¹.", "The search can still miss a lower structure. In 91 settled defects of a random sample, twelve further random starting structures at each charge that they held lowered the least energy at some Fermi level by over 0.1 eV in 11, in r²SCAN's first supercell. The median of those falls was 0.4 eV (17% of the gap), and the largest 1.9 eV. Counting unstable charges too, 27 of 424 states fell by over 0.1 eV. This record's values include no such further random structures.", "To scale any error here, 0.1 eV is 1.8% of this crystal's gap in HSE06. The tests and other runs of ours that the methods' notes cite mostly used earlier builds of the programs."], "on r²SCAN": ["Aligned by the mean electrostatic potential, HSE06's valence-band top lies 0.65 eV below r²SCAN's, and its conduction-band bottom 0.04 eV above r²SCAN's, whose gap is 4.91 eV with the supercell's settings. Unless it is said below, a deep level stays put while those edges move, so its depth changes by that edge's shift.", "With r²SCAN, VASP also relaxed the states that are stable or nearly so in a larger supercell, of 156 atoms whose images lie 12.3 Å apart, and corrected them likewise. That changed their energies by −0.01 eV at +1, +0.01 eV at 0 and 0.00 eV at −1. The results include those changes, while the structures and the relaxation that follows a capture are the first cell's. Any other charge takes the change of the nearest one that was repeated. Counting from the valence-band top, the first cell alone gave (+1/0) at 3.86 eV; (0/−1) at 5.01 eV.", "At a charge of +1, it has 4 N at 1.93 Å, where Al had 4 N at 1.89 Å. At a charge of 0, with one unpaired electron and 95% of the atoms' spin on one Ti, it has 4 N at 1.96 to 2.07 Å, where Al had 4 N at 1.89 Å. At a charge of −1, with two unpaired electrons and 96% of the atoms' spin on one Ti, it has 4 N at 2.07 to 2.24 Å, where Al had 4 N at 1.89 Å, and lies 0.3 Å off the site.", "At a charge of 0 the defect can capture a hole from the valence-band top, which frees 3.88 eV. The atoms then move, by 1.0 amu^½ Å in mass-weighted distance, and give 0.80 eV to phonons, so the emission peaks at 3.08 eV. Of that relaxation, 0.24 eV is the correction for the cell's size, mostly for the ions' polarisation beyond it. The motion and its forces are only those within the cell. By the forces that set off that motion, the phonons' mean energy is 84 meV, and so the Huang–Rhys factor is 9.5. That makes the band 0.61 eV wide at half its height in the cold, and 0.64 eV at 300 K. The two states' parabolas cross 3.0 eV up, which is the classical barrier to capture without light. Any error in HSE06's gap passes into these energies. Stiff modes rule the phonons' mean energy, so the Huang–Rhys factor is a lower bound. This isn't the light of a transition within Ti's own d or f shells, which wasn't calculated. In our tests of an earlier version of this method in GaN, emission peaks were 0.15 to 0.9 eV too low, or 4 to 26% of its gap.", "Where Ti has a partly filled d or f shell, its levels are less sure, since r²SCAN misplaces such a shell.", "With the Fermi level at the valence-band top, the formation energy is 19.81 eV at a charge of −3. By these runs that charge is never stable, and in a larger cell the defect may not keep it.", "N₂ is taken as no richer than at 1000 K and 1 bar, and all else is at 0 K. With the Fermi level less than 1.73 eV above the valence-band top its energy is below zero, so it would form until it had pushed the Fermi level back.", "HSE06 often makes so wide a gap too narrow, by a few tenths of an eV or, in the widest, by over 2 eV, so levels may lie further from one edge or both than is given, and one just inside the true gap may be missed. The edges' error also passes into the formation energies of charged states, and of those with a shallow or localised carrier.", "The chemical potentials rest on energies at 0 K in r²SCAN, by our DFT code, of the elements, the host and any competing phases, each relaxed within its symmetry and searched for lower magnetic states in small cells. Those phases were picked from lists of known and predicted crystals by earlier calculations and learned potentials' estimates, so one may have been missed. Unmeasured cells that seem to be only the host with a little of the guest weren't counted.", "The formation energy depends only on the difference between the two chemical potentials, and other pairs may give the same."], "on HSE06": ["Our DFT code then relaxed the perfect cell and five of the defect's structures in HSE06, on the same lattice. The perfect cell's atoms hardly moved. The valence-band top and the gap of 5.60 eV are HSE06's by our DFT code for the crystal's own cell, whose atoms were relaxed likewise, but on a k-mesh and with its symmetry kept. That hardly changed the gap.", "At each structure's end our DFT code searched for a lower electronic state, with the net spin free. The atoms were held in that search, so it can miss a state that is lower only once they have moved. For the states that count it found none more than 0.03 eV lower.", "With r²SCAN, VASP also relaxed the states that are stable or nearly so in a larger supercell, of 156 atoms whose images lie 12.3 Å apart, and corrected them likewise. That changed their energies by −0.01 eV at +1, +0.01 eV at 0 and 0.00 eV at −1. HSE06 wasn't run in that cell, and its energies at those charges are given the same changes. Any other charge takes the change of the nearest one that was repeated.", "As the Fermi level rises through the gap, the defect's charge goes from +1 to 0, then −1. (+1/0) lies 3.55 eV above the valence-band top and 2.05 eV below the conduction-band bottom. (0/−1) lies 4.91 eV above the valence-band top and 0.68 eV below the conduction-band bottom.", "Counting from the valence-band top, the study from r²SCAN's energies, in the same gap, has (+1/0) at 3.88 eV; (0/−1) at 5.00 eV.", "At a charge of +1, it has 4 N at 1.91 Å, where Al had 4 N at 1.89 Å. At a charge of 0, with one unpaired electron and 82% of the atoms' spin on one Ti, it has 4 N at 1.95 to 2.06 Å, where Al had 4 N at 1.89 Å. At a charge of −1, with two unpaired electrons and 75% of the atoms' spin on one Ti, it has 4 N at 2.06 to 2.22 Å, where Al had 4 N at 1.89 Å.", "The defect's own relaxation in HSE06 gained 0.02 eV at +1, 0.01 eV at 0, 0.01 eV at −1, 0.05 eV at −2 and 0.02 eV at −3.", "At a charge of 0 the defect can capture a hole from the valence-band top, which frees 3.55 eV. The atoms then move, by 1.0 amu^½ Å in mass-weighted distance, and give 0.82 eV to phonons, so the emission peaks at 2.72 eV. Of that relaxation, 0.25 eV is the correction for the cell's size, mostly for the ions' polarisation beyond it. The motion and its forces are only those within the cell. By the forces that set off that motion, the phonons' mean energy is 87 meV, and so the Huang–Rhys factor is 9.4. That makes the band 0.63 eV wide at half its height in the cold, and 0.65 eV at 300 K. The two states' parabolas cross 2.3 eV up, which is the classical barrier to capture without light. Any error in HSE06's gap passes into these energies. Stiff modes rule the phonons' mean energy, so the Huang–Rhys factor is a lower bound. This isn't the light of a transition within Ti's own d or f shells, which wasn't calculated. This hybrid's light, as it's calculated here, wasn't checked against measurement.", "Where Ti has a partly filled d or f shell, its levels are less sure, since its starting structures and spins come from semilocal functionals, and a hybrid too can misplace such a shell.", "HSE06 often makes so wide a gap too narrow, by a few tenths of an eV or, in the widest, by over 2 eV, so levels may lie further from one edge or both than is given, and one just inside the true gap may be missed."], "on DD-RSH-CAM": ["Our DFT code then relaxed the perfect cell and six of the defect's structures in DD-RSH-CAM, on the same lattice. The perfect cell's atoms hardly moved. The valence-band top and the gap of 6.40 eV are DD-RSH-CAM's by our DFT code for the crystal's own cell, whose atoms were relaxed likewise, but on a k-mesh and with its symmetry kept. That hardly changed the gap. DD-RSH-CAM's share of exact exchange falls from 100% at short range to 24% at long range, which is the inverse of the crystal's electronic permittivity, and is half way between at 0.3 Å.", "At each structure's end our DFT code searched for a lower electronic state, with the net spin free. The atoms were held in that search, so it can miss a state that is lower only once they have moved. For the states that count it found none more than 0.03 eV lower.", "With r²SCAN, VASP also relaxed the states that are stable or nearly so in a larger supercell, of 156 atoms whose images lie 12.3 Å apart, and corrected them likewise. That changed their energies by −0.01 eV at +1, +0.01 eV at 0 and 0.00 eV at −1. DD-RSH-CAM wasn't run in that cell, and its energies at those charges are given the same changes. Any other charge takes the change of the nearest one that was repeated.", "As the Fermi level rises through the gap, the defect's charge goes from +1 to 0, then −1. (+1/0) lies 3.91 eV above the valence-band top and 2.49 eV below the conduction-band bottom. (0/−1) lies 5.48 eV above the valence-band top and 0.92 eV below the conduction-band bottom.", "Counting from the valence-band top, the study from r²SCAN's energies, in HSE06's gap of 5.6 eV, has (+1/0) at 3.88 eV; (0/−1) at 5.00 eV. That puts (+1/0) 1.72 eV and (0/−1) 0.60 eV below HSE06's conduction-band bottom.", "At a charge of +1, it has 4 N at 1.91 Å, where Al had 4 N at 1.89 Å. At a charge of 0, with one unpaired electron and 85% of the atoms' spin on one Ti, it has 4 N at 1.96 to 2.06 Å, where Al had 4 N at 1.89 Å. At a charge of −1, with two unpaired electrons and 79% of the atoms' spin on one Ti, it has 4 N at 2.09 to 2.19 Å, where Al had 4 N at 1.89 Å.", "The defect's own relaxation in DD-RSH-CAM gained 0.03 eV at +1, 0.01 eV at 0, 0.05 eV at −1, 0.12 eV at −2 and 0.03 eV at −3.", "At a charge of 0 the defect can capture a hole from the valence-band top, which frees 3.91 eV. The atoms then move, by 1.0 amu^½ Å in mass-weighted distance, and give 0.90 eV to phonons, so the emission peaks at 3.01 eV. Of that relaxation, 0.26 eV is the correction for the cell's size, mostly for the ions' polarisation beyond it. The motion and its forces are only those within the cell. By the forces that set off that motion, the phonons' mean energy is 88 meV, and so the Huang–Rhys factor is 10. That makes the band 0.66 eV wide at half its height in the cold, and 0.68 eV at 300 K. The two states' parabolas cross 2.5 eV up, which is the classical barrier to capture without light. Any error in DD-RSH-CAM's gap passes into these energies. Stiff modes rule the phonons' mean energy, so the Huang–Rhys factor is a lower bound. This isn't the light of a transition within Ti's own d or f shells, which wasn't calculated. This hybrid's light, as it's calculated here, wasn't checked against measurement.", "Where Ti has a partly filled d or f shell, its levels are less sure, since its starting structures and spins come from semilocal functionals, and a hybrid too can misplace such a shell."]}, "run_times": ["HSE06 single point, with a search for lower states, in our DFT code, 2 runs (64 atoms): 67 to 76 s each on 8 vCPUs (AMD EPYC, Intel Xeon).", "HSE06 relaxation, with a search for lower states, in our DFT code, 6 runs (64 atoms): 37 to 852 s each on 8 vCPUs (AMD EPYC, Intel Xeon).", "HSE06 band edges of the host in our DFT code, 2 runs (4 atoms): 5 to 7 s each on 16 vCPUs (AMD EPYC, Intel Xeon).", "HSE06 relaxation of the host's own cell in our DFT code (4 atoms): 16 s on 8 vCPUs (Intel Xeon).", "DD-RSH-CAM single point, with a search for lower states, in our DFT code, 2 runs (64 atoms): 117 to 127 s each on 8 vCPUs (AMD EPYC, Intel Xeon).", "DD-RSH-CAM relaxation, with a search for lower states, in our DFT code, 7 runs (64 atoms): 60 to 1,528 s each on 8 vCPUs (AMD EPYC, Intel Xeon).", "DD-RSH-CAM band edges of the host in our DFT code (4 atoms): 6 s on 16 vCPUs (AMD EPYC).", "DD-RSH-CAM relaxation of the host's own cell in our DFT code (4 atoms): 20 s on 8 vCPUs (Intel Xeon).", "HSE06 single point of a reference in our DFT code, 2 runs (1 to 2 atoms): 12 to 49 s each on 8 vCPUs (AMD EPYC, Intel Xeon).", "r²SCAN single point, with a search for lower states, in our DFT code, 4 runs (64 atoms): 32 to 78 s each on 8 vCPUs (AMD EPYC).", "r²SCAN single point of a reference in our DFT code, 2 runs (1 to 2 atoms): 3 to 10 s each on 8 vCPUs (AMD EPYC).", "G₀W₀ of the host in our DFT code (4 atoms): 4 s on 16 vCPUs (AMD EPYC).", "G₀W₀ of a doped supercell in our DFT code (64 atoms): 32 s on 16 vCPUs (Intel Xeon)."]}